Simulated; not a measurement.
{"formula": "ScIr3B", "space_group": "Pm-3m", "property": "relaxed structure and formation energy", "method": {"name": "r²SCAN", "program": "our DFT code", "known_error": "On alloys and other crystals with few anions or none in our tests, it missed measured formation enthalpies by 0.05 eV per atom and volumes by 1.5% on average. Its competing phases and elements may have used one too. Put on one zero, their energies agreed within 0.13 meV per atom in nine of ten, but about one magnetic run in fifty ended in another state."}, "notes": ["A learned potential took the relaxation's first steps, and DFT finished it. No distortion of lower symmetry was looked for, except any that an order of spins or orbitals brings, so the crystal may be unstable against one.", "The values with spin–orbit coupling rest on a further run, with no atom moved. All the others leave it out. In our tests on six compounds, our DFT code and VASP differed by 0.01 eV per atom on average in the coupling's effect on the formation energy.", "The hull is built from a list of measured and predicted phases of these elements, in the same method. Most of those were relaxed by a learned potential and then loosely by DFT, which in a few left the potential's cell as it was.", "In our tests the cohesive energies of 22 transition metals missed by 0.4 eV per atom on average, and a compound carries its elements' errors in proportion.", "The states at the Fermi level are averaged over about 0.1 eV.", "The formation energy is relative to hcp Sc (ferromagnetic in r²SCAN, unlike the real metal; the moments lower it by about 40 meV per atom), fcc Ir and α-rhombohedral B.", "Our list of phases has no other structure of this formula, so none was compared."], "structure": {"cell": {"a": 4.117}, "sites": [["Sc", "1a", 0, 0, 0], ["Ir", "3c", 0, 0.5, 0.5], ["B", "1b", 0.5, 0.5, 0.5]], "relaxed_in": "r²SCAN", "before_relaxation": {"source": "a calculated one from the Materials Project", "space_group": "Pm-3m", "cell": {"a": 4.127}, "sites": [["Sc", "1a", 0, 0, 0], ["Ir", "3c", 0, 0.5, 0.5], ["B", "1b", 0.5, 0.5, 0.5]]}}, "values": {"formation_energy_eV_per_atom": -0.702, "energy_above_hull_meV_per_atom": 92, "cohesive_energy_eV_per_atom": 7.02, "band_gap_eV": 0.0, "states_at_fermi_level_per_eV_per_atom": 0.42, "unenhanced_sommerfeld_coefficient_mJ_per_K2_per_mol_of_atoms": 0.98, "density_g_per_cm3": 15.05, "volume_Å3_per_atom": 13.96, "magnetic_order": "none", "formation_energy_with_spin_orbit_eV_per_atom": -0.666, "band_gap_with_spin_orbit_eV": 0.0, "states_at_fermi_level_with_spin_orbit_per_eV_per_atom": 0.43, "dimensions_of_bonding": 3, "is_polar": false, "nearest_neighbours_Å": {"Ir–B": 2.06, "Sc–Ir": 2.91}, "neighbours": {"Sc": "12 Ir at 2.91 Å [cuboctahedron]", "Ir": "2 B at 2.06 Å (180° apart), 4 Sc at 2.91 Å and 8 Ir at 2.91 Å", "B": "6 Ir at 2.06 Å [BIr₆ octahedron]"}, "lowest_mixture_of_other_formulas": [{"formula": "Sc2Ir6B", "space_group": "Fm-3m", "share_of_atoms": 0.573, "formation_energy_eV_per_atom": -0.825, "structure_is_from": "OQMD"}, {"formula": "Sc2Ir5B3", "space_group": "P4/mbm", "share_of_atoms": 0.364, "formation_energy_eV_per_atom": -0.839, "structure_is_from": "our own calculations"}, {"formula": "Ir4B3", "space_group": "Fmm2", "share_of_atoms": 0.064, "formation_energy_eV_per_atom": -0.26, "structure_is_from": "our own calculations"}], "energy_above_that_mixture_meV_per_atom": 92}, "measured": ["Measured: volume 12.79 Å³/atom (diffraction)."], "notes_on_the_results": {"notes": ["The relaxed crystal is itself among the listed phases, one from the Materials Project, and the Materials Project or the COD lists a sample in its space group.", "No lower state came from starting with parallel spins."]}, "run_times": {"relaxation_and_ground_state": ["Our DFT code, r²SCAN single point, 5 runs (5 atoms): from 4 s (500 k-points, light settings) to 7 s (500 k-points, spin-polarised, light settings) on 4 vCPUs (AMD EPYC), summing to 26 s.", "Our DFT code, r²SCAN relaxation (5 atoms, 9×9×9 k-mesh, 4 steps): 5 s on 4 vCPUs (AMD EPYC).", "Our DFT code, r²SCAN single point with band energies (5 atoms, 686 k-points, bands at 118 k-points): 8 s on 4 vCPUs (AMD EPYC).", "Our DFT code, r²SCAN single point with density of states (5 atoms, 256 k-points, 2,048-point k-mesh for the density of states): 5 s on 4 vCPUs (AMD EPYC).", "Our DFT code, r²SCAN+SOC single point with density of states (5 atoms, 256 k-points, 2,048-point k-mesh for the density of states): 13 s on 4 vCPUs (AMD EPYC).", "Together these used 3.8 vCPU-minutes."]}}